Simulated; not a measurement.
{"formula": "Sr5As2OS", "space_group": "P4/mmm", "property": "surface energy and band edges", "of": {"face": "(0 0 1)", "terminations": ["Sr, with As at 0.49 Å beneath it as cut", "SrS, with Sr at 2.83 Å beneath it as cut"]}, "method": {"name": "r²SCAN+rVV10 on a slab, with HSE06 for the band edges that are marked so", "program": "dft", "known_error": "In our tests on ten faces, ionisation energies were on average 0.4 eV off in HSE06 and 0.8 in r²SCAN, and up to 1.1 and 1.7 too low (MgO), and seven faces' affinities 0.3 and 0.4 eV off on average, and up to 0.9 and 1.2; the surface energy is untested."}, "notes": ["The band edges are the crystal's own, and leave out the face's states in the gap, which either side may hold.", "The cut breaks 4.5 Sr–As (3.31 Å) and 4.5 Sr–S (2.83 Å) bonds per nm², for the two new faces together.", "The slab's two sides differ, so its energy and stress are their means, and any pair of numbers is in the order of the terminations.", "The slab is bare and stoichiometric. A learned potential (PET-OMat) chose its cut and starting positions, from which r²SCAN+rVV10 relaxed it, with its middle held. A reconstruction may have been missed.", "The remaining notes are on the crystal's structure and ground state.", "The gap in r²SCAN+rVV10 is typically 20 to 30% too narrow, by our tests."], "values": {"mean_surface_energy_J_per_m2": 0.6, "ionisation_energy_eV": [3.22, 3.77], "electron_affinity_eV": [1.78, 2.33], "ionisation_energy_hse06_eV": [3.33, 3.96], "electron_affinity_hse06_eV": [1.53, 2.16], "filled_surface_states_above_valence_top_eV": 0.16, "mean_tensile_surface_stress_averaged_over_directions_N_per_m": 1.0, "outer_atoms_move_out_from_slab_middle_A": [{"Sr": 0.03}, {"Sr": -0.15, "S": 0.06}]}, "structure": {"cell": {"a": 4.734, "c": 11.2}, "sites": [["Sr", "1a", 0, 0, 0], ["Sr", "2e", 0, 0.5, 0.5], ["Sr", "2h", 0.5, 0.5, 0.2523], ["As", "2g", 0, 0, 0.2956], ["O", "1d", 0.5, 0.5, 0.5], ["S", "1c", 0.5, 0.5, 0]], "relaxed_in": "r²SCAN+rVV10", "starting_structure": "a calculated one from the Alexandria database", "slab": {"atoms": 18, "thickness_A": 22.4, "surface_cell": {"a": 4.73, "b": 4.73, "gamma": 90.0}}}, "ground_state": {"method": "r²SCAN+rVV10", "program": "dft", "energy_above_hull_meV_per_atom": 66, "magnetic_order": "none"}, "run_times": {"this_property": ["The learned potential PET-OMat, first guess at the structure, which DFT may not use (9 atoms): 8 s on 4 vCPUs (AMD EPYC).", "The learned potential PET-OMat, screening and relaxations of candidate slabs, 4 runs (at most 128 atoms): from 33 s (1 face) to 6.8 min (12 faces) on 16 vCPUs, summing to 9.5 min.", "r²SCAN+rVV10 relaxation in a fixed cell, 11 runs (cell with vacuum): from 16 s (18 atoms, 16 k-points, 6 steps) to 7.3 min (90 atoms, 16 k-points, 7 steps) on 16 vCPUs, summing to 25 min.", "r²SCAN+rVV10 relaxation in a fixed cell (9 atoms, 16 k-points, cell with vacuum, 5 steps): 19 s on 4 vCPUs (AMD EPYC).", "r²SCAN+rVV10 single point, 21 runs: from 9 s (18 atoms, 72 k-points) to 6.8 min (90 atoms, 36 k-points, cell with vacuum) on 16 vCPUs, summing to 31 min.", "r²SCAN+rVV10 single point, 10 runs: from 6 s (9 atoms, 9 k-points, cell with vacuum) to 39 s (36 atoms, 4 k-points, cell with vacuum) on 4 vCPUs, summing to 2.5 min.", "r²SCAN+rVV10 single point with band energies, 3 runs (cell with vacuum): from 16 s (18 atoms, 25 k-points, bands at 17 k-points) to 3.3 min (90 atoms, 9 k-points, bands at 12 k-points) on 16 vCPUs (AMD EPYC), summing to 4.9 min.", "r²SCAN+rVV10 single point with band energies, 2 runs (9 atoms, bands at 1 k-point): 6 s (36 k-points) and 12 s (64 k-points) on 4 vCPUs (AMD EPYC).", "HSE06 single point with band energies (9 atoms, 64 k-points, bands at 1 k-point): 15 s on 16 vCPUs (AMD EPYC).", "HSE06 single point, 5 runs (cell with vacuum): from 13 s (9 atoms, 9 k-points) to 6.3 min (54 atoms, 5 k-points) on 16 vCPUs (AMD EPYC), summing to 12 min.", "Together these used 22 vCPU-hours.", "These runs were for 6 cuts of its faces together."]}}